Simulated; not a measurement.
{"material": "WSi₂ on CdZnTe₂(110)", "family": "semiconductors under one contact", "design": {"semiconductor": "CdZnTe2", "face": "(110)", "contact": "WSi2"}, "name": "WSi₂ on CdZnTe₂(110)", "semiconductor": "CdZnTe2", "semiconductor_face": "(110)", "contact": "WSi2", "contact_structure": "MoSi₂ type", "contact_space_group": "I4/mmm", "spin": "none, so any magnetic order is left out", "terminating_element": null, "segregated_element": null, "method": "Periodic cells of alternating semiconductor and contact, each with two interfaces and its own orientation of the contact, which takes the strain. The learned potential PET-MAD chose each cell's endings and arrangement. Our DFT code then relaxed all but the semiconductor's middle in r²SCAN (PAW, 480 eV). A barrier joins r²SCAN's Fermi level to the bulk's HSE06 band edges through the electrostatic potential in that middle, with spin–orbit coupling in the valence edge. It and the interface energy are means of the cell's two interfaces. The interface energy is against the bulk semiconductor and the strained contact, whose strain energy is the learned potential's, at the chemical potentials given, which are in the middle of any range that is left free, and against the pure element for any added atoms. That with no reservoir has each cell at the potentials that favour it least, of those that the two crystals allow with the difference between the two mixed elements held as given. A relaxation has settled once its forces are under 0.12 eV/Å and the next step promises under 0.03 eV, or once they are under 0.35 eV/Å and two steps have gained under 0.03 eV.", "check_against_measurements": {"summary": "The calculated electron barriers were compared with 84 published values, for cleanly laid metals and a few silicides on 16 semiconductors, and their difference between two semiconductors under one contact was 0.42 eV off (root mean square), or 0.38 eV without two partly finished cases. Diamond, SiC, GaN and ZnO were then set aside, as their barriers had been 0.6 to 1.2 eV off in separate checks of changing the contact, and on the other eleven it was 0.30 eV off, against 0.58 eV for predicting none, with barriers that were 0.16 eV too low on average, and nearly 0.4 eV on ZnS, ZnTe and CdTe. The difference between two contacts on one III–V crystal was worse than predicting none, and so was that between two nitrides or other such compounds on Si or Ge. On Ge, counting a later comparison, six of the seven contacts that were calculated under 0.35 eV measure 0.49 to 0.60. The ordered alloys, InAs, GaSb, AlSb, AlP, BP, BAs, BeTe, CdSe, the polar faces of CdS, compound contacts on any of these but Si and Ge, hole barriers, interface energies and the effect of changing the face are unchecked.", "properties": {"electron barrier": {"bar": "missed, with an error in a change of 0.42 eV, against a bar of 0.40 and 1.50 for predicting no change, once two partly finished cases are counted", "least_change_taken_as_resolved": "0.45 eV"}}, "failed": {"a barrier's change between two contacts on one III–V crystal": "an error in a change of 0.22 eV, against a bar of 0.40 and 0.17 for predicting no change", "a barrier's change between two nitrides or other such compounds on Si or Ge": "an error in a change of 0.36 eV, against a bar of 0.40 and 0.26 for predicting no change"}}, "notes": ["every interface is clean and at 0 K; the search lets the outer 3 to 4 Å of each crystal mix, which for a reactive metal can take up most or all of the contact, as that may be only 11 Å thick", "the search is short and can miss the lowest arrangement, and the barriers have no image lowering or band bending", "the k-mesh is shifted to leave out the zone's centre, so states at a band's very edge aren't sampled; a negative barrier means that the Fermi level lies in the band, and its size is rough", "VASP supplied the band edges' small steps from the k-mesh to the true extrema, and the spin–orbit shift", "the two mixed elements' chemical potentials differ as the energies of formation of CdTe and ZnTe do, or as nearly as the contact allows", "CdZnTe₂ is an ordered crystal, which stands for the alloy with equal parts", "a parent compound's calculated gap is 0.2 to 0.4 eV too narrow, so this crystal's is probably narrower than the real alloy's"], "caution": "Some of these results are doubtful; see the notes after them.", "electron_barrier_eV": 0.68, "hole_barrier_eV": 0.79, "hse06_band_gap_eV": 1.48, "interface_energy_J_per_m2": 2.02, "interface_energy_with_no_reservoir_J_per_m2": 2.08, "values_are": "means over the cells", "cells_without_a_result": 0, "barrier_standard_error_eV": 0.2, "barrier_standard_error_is": "from the difference between a cell's two interfaces", "chemical_potentials_against_the_elements_eV": {"Cd": -0.56, "Zn": -0.56, "Te": -0.56, "W": -0.47, "Si": -0.23}, "cells": [{"contact_face": "(001)", "contact_strains_percent": [4.3, -0.7], "area_angstrom2": 85.5, "formula": "Cd21Si64Te39W32Zn18", "electron_barrier_eV": 0.65, "hole_barrier_eV": 0.83, "interface_energy_J_per_m2": 2.3, "k_mesh": [4, 2, 1], "largest_force_eV_per_angstrom": 0.109, "relaxation_settled": true, "thickest_mixed_layer_angstrom": 0.0, "contact_atoms": 96, "contact_atoms_over_3.6_angstrom_from_the_semiconductors": 78, "structure_from_the_learned_potential": {"lattice_angstrom": [[0.0, 6.376, 0.0], [-13.403, 0.0, 0.0], [0.648, 1.584, 45.715]], "species": ["Si", "Si", "Si", "Si", "Si", "Si", "Si", "Si", "W", "W", "W", "W", "W", "W", "W", "W", "Si", "Si", "Si", "Si", "Si", "Si", "Si", "Si", "Cd", "Cd", "Cd", "Te", "Te", "Te", "Te", "Te", "Zn", "Zn", "Te", "Zn", "Cd", "Te", "Cd", "Te", "Cd", "Te", "Zn", "Te", "Zn", "Te", "Zn", "Te", "Te", "Cd", "Te", "Cd", "Te", "Cd", "Zn", "Te", "Zn", "Te", "Zn", "Te", "Te", "Cd", "Te", "Cd", "Te", "Cd", "Zn", "Te", "Zn", "Te", "Zn", "Te", "Te", "Cd", "Te", "Cd", "Te", "Cd", "Zn", "Te", "Zn", "Te", "Zn", "Te", "Te", "Cd", "Te", "Cd", "Te", "Cd", "Zn", "Zn", "Zn", "Te", "Te", "Te", "Te", "Te", "Te", "Cd", "Cd", "Cd", "Si", "Si", "Si", "Si", "Si", "Si", "Si", "Si", "W", "W", "W", "W", "W", "W", "W", "W", "Si", "Si", "Si", "Si", "Si", "Si", "Si", "Si", "Si", "Si", "Si", "Si", "Si", "Si", "Si", "Si", "W", "W", "W", "W", "W", "W", "W", "W", "Si", "Si", "Si", "Si", "Si", "Si", "Si", "Si", "Si", "Si", "Si", "Si", "Si", "Si", "Si", "Si", "W", "W", "W", "W", "W", "W", "W", "W", "Si", "Si", "Si", "Si", "Si", "Si", "Si", "Si"], "cartesian_positions_angstrom": [[-1.755, 5.22, -19.488], [-11.8, 5.219, -19.485], [-5.108, 5.204, -19.432], [-8.451, 5.202, -19.434], [-1.756, 2.029, -19.456], [-8.459, 2.019, -19.422], [-11.799, 2.028, -19.455], [-5.099, 2.019, -19.418], [-0.077, 3.628, -18.268], [-0.077, 0.457, -18.246], [-3.414, 3.62, -18.202], [-10.148, 3.617, -18.199], [-3.402, 0.432, -18.192], [-10.158, 0.428, -18.191], [-6.782, 0.408, -18.163], [-6.78, 3.605, -18.141], [-1.678, 5.231, -17.0], [-11.881, 5.229, -16.988], [-8.496, 1.986, -16.908], [-5.05, 1.985, -16.901], [-8.494, 5.234, -16.909], [-5.052, 5.238, -16.908], [-1.69, 2.02, -16.892], [-11.857, 2.016, -16.888], [-6.746, 2.901, -14.895], [-2.194, 3.053, -14.563], [-11.293, 3.002, -14.549], [-0.01, 5.001, -14.456], [-4.547, 4.742, -14.33], [-8.946, 4.728, -14.329], [-6.722, 1.484, -12.41], [-2.259, 1.449, -12.25], [-4.517, 0.037, -12.235], [-8.908, 0.021, -12.227], [-11.16, 1.44, -12.224], [-13.408, 0.019, -12.192], [-6.706, 3.168, -10.122], [-4.491, 4.916, -10.038], [-2.257, 3.194, -10.031], [-8.927, 4.911, -10.028], [-11.164, 3.202, -10.018], [-0.013, 4.896, -10.008], [-8.926, 0.006, -7.799], [-11.171, 1.456, -7.811], [-4.487, 0.003, -7.802], [-6.707, 1.482, -7.848], [-13.412, 0.004, -7.796], [-2.248, 1.459, -7.814], [-8.936, 4.912, -5.585], [-11.169, 3.188, -5.585], [-4.468, 4.912, -5.585], [-6.702, 3.188, -5.585], [-13.403, 4.912, -5.585], [-2.234, 3.188, -5.585], [-8.936, 0.0, -3.351], [-11.169, 1.464, -3.351], [-4.468, 0.0, -3.351], [-6.702, 1.464, -3.351], [-13.403, 0.0, -3.351], [-2.234, 1.464, -3.351], [-8.936, 4.912, -1.117], [-11.169, 3.188, -1.117], [-4.468, 4.912, -1.117], [-6.702, 3.188, -1.117], [-13.403, 4.912, -1.117], [-2.234, 3.188, -1.117], [-8.936, 0.0, 1.117], [-11.169, 1.464, 1.117], [-4.468, 0.0, 1.117], [-6.702, 1.464, 1.117], [-13.403, 0.0, 1.117], [-2.234, 1.464, 1.117], [-8.936, 4.912, 3.351], [-11.169, 3.188, 3.351], [-4.468, 4.912, 3.351], [-6.702, 3.188, 3.351], [-13.403, 4.912, 3.351], [-2.234, 3.188, 3.351], [-8.936, 0.0, 5.585], [-11.169, 1.464, 5.585], [-4.468, 0.0, 5.585], [-6.702, 1.464, 5.585], [-13.403, 0.0, 5.585], [-2.234, 1.464, 5.585], [-8.952, 4.901, 7.802], [-11.166, 3.149, 7.861], [-4.464, 4.89, 7.789], [-6.71, 3.193, 7.808], [-13.384, 4.902, 7.804], [-2.215, 3.189, 7.812], [-4.467, 0.013, 9.973], [-8.974, 0.022, 9.998], [-13.359, 0.022, 10.002], [-6.719, 1.436, 10.015], [-2.215, 1.435, 10.022], [-11.167, 1.479, 10.16], [-8.972, 4.728, 12.093], [-13.35, 4.723, 12.093], [-4.475, 4.996, 12.234], [-6.632, 3.021, 12.332], [-2.298, 3.037, 12.333], [-11.157, 2.876, 12.656], [-2.839, 2.004, 14.652], [-6.069, 2.005, 14.652], [-9.436, 5.22, 14.67], [-12.877, 5.219, 14.67], [-9.433, 1.977, 14.664], [-12.875, 1.976, 14.665], [-6.054, 5.216, 14.753], [-2.858, 5.214, 14.755], [-11.157, 3.595, 15.904], [-11.156, 0.397, 15.925], [-7.781, 0.417, 15.953], [-1.13, 0.418, 15.95], [-7.791, 3.606, 15.96], [-1.122, 3.606, 15.96], [-4.457, 0.444, 16.008], [-4.458, 3.617, 16.03], [-9.474, 2.008, 17.181], [-12.835, 2.008, 17.18], [-6.135, 2.017, 17.217], [-2.775, 2.016, 17.215], [-9.482, 5.193, 17.194], [-12.828, 5.193, 17.192], [-6.134, 5.208, 17.247], [-2.775, 5.208, 17.246], [-4.456, 0.431, 18.532], [-1.101, 0.422, 18.498], [-11.155, 0.414, 18.477], [-7.809, 0.422, 18.502], [-4.456, 3.607, 18.535], [-1.098, 3.605, 18.495], [-11.155, 3.604, 18.476], [-7.812, 3.605, 18.498], [-6.139, 5.206, 19.817], [-2.78, 5.206, 19.811], [-12.83, 5.202, 19.781], [-9.483, 5.202, 19.786], [-6.141, 2.016, 19.82], [-2.777, 2.017, 19.814], [-12.828, 2.013, 19.781], [-9.485, 2.013, 19.786], [-4.457, 0.422, 21.087], [-1.1, 0.422, 21.066], [-11.153, 0.421, 21.055], [-7.809, 0.421, 21.076], [-4.457, 3.61, 21.088], [-1.101, 3.609, 21.066], [-11.153, 3.608, 21.056], [-7.809, 3.609, 21.075], [-6.134, 5.202, 22.42], [-2.783, 5.203, 22.409], [-12.83, 5.203, 22.387], [-9.478, 5.202, 22.4], [-6.134, 2.015, 22.418], [-2.782, 2.016, 22.406], [-12.83, 2.016, 22.386], [-9.478, 2.015, 22.398], [-7.807, 3.608, 23.691], [-4.464, 3.608, 23.695], [-1.111, 3.612, 23.662], [-11.15, 3.611, 23.657], [-7.809, 0.419, 23.691], [-4.462, 0.42, 23.695], [-1.108, 0.424, 23.665], [-11.153, 0.424, 23.661], [-6.132, 5.2, 24.998], [-2.786, 5.202, 24.977], [-12.83, 5.202, 24.939], [-9.476, 5.201, 24.975], [-6.132, 2.01, 24.995], [-2.783, 2.018, 24.972], [-12.83, 2.027, 24.94], [-9.479, 2.017, 24.97]]}, "structure_relaxed_in_r2scan": {"lattice_angstrom": [[0.0, 6.376, 0.0], [-13.403, 0.0, 0.0], [0.634, 1.563, 45.777]], "species": ["Si", "Si", "Si", "Si", "Si", "Si", "Si", "Si", "W", "W", "W", "W", "W", "W", "W", "W", "Si", "Si", "Si", "Si", "Si", "Si", "Si", "Si", "Cd", "Cd", "Cd", "Te", "Te", "Te", "Te", "Te", "Zn", "Zn", "Te", "Zn", "Cd", "Te", "Cd", "Te", "Cd", "Te", "Zn", "Te", "Zn", "Te", "Zn", "Te", "Te", "Cd", "Te", "Cd", "Te", "Cd", "Zn", "Te", "Zn", "Te", "Zn", "Te", "Te", "Cd", "Te", "Cd", "Te", "Cd", "Zn", "Te", "Zn", "Te", "Zn", "Te", "Te", "Cd", "Te", "Cd", "Te", "Cd", "Zn", "Te", "Zn", "Te", "Zn", "Te", "Te", "Cd", "Te", "Cd", "Te", "Cd", "Zn", "Zn", "Zn", "Te", "Te", "Te", "Te", "Te", "Te", "Cd", "Cd", "Cd", "Si", "Si", "Si", "Si", "Si", "Si", "Si", "Si", "W", "W", "W", "W", "W", "W", "W", "W", "Si", "Si", "Si", "Si", "Si", "Si", "Si", "Si", "Si", "Si", "Si", "Si", "Si", "Si", "Si", "Si", "W", "W", "W", "W", "W", "W", "W", "W", "Si", "Si", "Si", "Si", "Si", "Si", "Si", "Si", "Si", "Si", "Si", "Si", "Si", "Si", "Si", "Si", "W", "W", "W", "W", "W", "W", "W", "W", "Si", "Si", "Si", "Si", "Si", "Si", "Si", "Si"], "cartesian_positions_angstrom": [[-1.742, 5.256, -19.513], [-11.785, 5.254, -19.517], [-5.09, 5.217, -19.477], [-8.44, 5.217, -19.48], [-1.739, 2.067, -19.497], [-8.456, 2.045, -19.434], [-11.787, 2.067, -19.5], [-5.074, 2.047, -19.433], [-0.06, 3.662, -18.314], [-0.059, 0.524, -18.275], [-3.381, 3.67, -18.214], [-10.146, 3.669, -18.217], [-3.381, 0.456, -18.22], [-10.151, 0.45, -18.225], [-6.765, 0.391, -18.198], [-6.765, 3.628, -18.139], [-1.582, 5.285, -17.013], [-11.95, 5.279, -17.009], [-8.437, 1.98, -16.923], [-5.098, 1.985, -16.925], [-8.509, 5.248, -16.948], [-5.017, 5.25, -16.947], [-1.692, 2.036, -16.918], [-11.828, 2.039, -16.919], [-6.754, 2.866, -14.889], [-2.19, 2.894, -14.55], [-11.292, 2.879, -14.552], [-0.026, 4.954, -14.479], [-4.491, 4.759, -14.366], [-8.997, 4.761, -14.363], [-6.724, 1.477, -12.395], [-2.259, 1.411, -12.194], [-4.526, 0.021, -12.256], [-8.916, 0.018, -12.25], [-11.177, 1.416, -12.189], [-13.415, -0.03, -12.203], [-6.714, 3.168, -10.119], [-4.5, 4.908, -10.043], [-2.264, 3.199, -10.016], [-8.928, 4.907, -10.038], [-11.165, 3.203, -10.011], [-0.014, 4.883, -9.993], [-8.925, 0.0, -7.809], [-11.167, 1.454, -7.802], [-4.49, -0.002, -7.811], [-6.707, 1.48, -7.845], [-13.411, 0.01, -7.798], [-2.25, 1.455, -7.803], [-8.936, 4.912, -5.585], [-11.169, 3.188, -5.585], [-4.468, 4.912, -5.585], [-6.702, 3.188, -5.585], [-13.403, 4.912, -5.585], [-2.234, 3.188, -5.585], [-8.936, 0.0, -3.351], [-11.169, 1.464, -3.351], [-4.468, 0.0, -3.351], [-6.702, 1.464, -3.351], [-13.403, 0.0, -3.351], [-2.234, 1.464, -3.351], [-8.936, 4.912, -1.117], [-11.169, 3.188, -1.117], [-4.468, 4.912, -1.117], [-6.702, 3.188, -1.117], [-13.403, 4.912, -1.117], [-2.234, 3.188, -1.117], [-8.936, 0.0, 1.117], [-11.169, 1.464, 1.117], [-4.468, 0.0, 1.117], [-6.702, 1.464, 1.117], [-13.403, 0.0, 1.117], [-2.234, 1.464, 1.117], [-8.936, 4.912, 3.351], [-11.169, 3.188, 3.351], [-4.468, 4.912, 3.351], [-6.702, 3.188, 3.351], [-13.403, 4.912, 3.351], [-2.234, 3.188, 3.351], [-8.936, 0.0, 5.585], [-11.169, 1.464, 5.585], [-4.468, 0.0, 5.585], [-6.702, 1.464, 5.585], [-13.403, 0.0, 5.585], [-2.234, 1.464, 5.585], [-8.958, 4.899, 7.802], [-11.167, 3.15, 7.855], [-4.464, 4.877, 7.772], [-6.718, 3.205, 7.795], [-13.376, 4.899, 7.802], [-2.211, 3.202, 7.797], [-4.465, -0.031, 9.975], [-8.976, 0.012, 10.01], [-13.354, 0.014, 10.01], [-6.71, 1.401, 9.955], [-2.218, 1.401, 9.959], [-11.164, 1.474, 10.144], [-8.912, 4.749, 12.114], [-13.407, 4.748, 12.112], [-4.464, 4.935, 12.237], [-6.626, 2.873, 12.312], [-2.291, 2.88, 12.313], [-11.157, 2.847, 12.644], [-2.825, 2.013, 14.668], [-6.089, 2.014, 14.668], [-9.409, 5.223, 14.695], [-12.902, 5.224, 14.693], [-9.481, 1.956, 14.67], [-12.831, 1.958, 14.668], [-5.971, 5.252, 14.759], [-2.941, 5.252, 14.759], [-11.157, 3.602, 15.882], [-11.154, 0.366, 15.943], [-7.768, 0.424, 15.97], [-1.14, 0.426, 15.966], [-7.776, 3.641, 15.962], [-1.135, 3.642, 15.956], [-4.457, 0.496, 16.022], [-4.458, 3.635, 16.062], [-9.465, 2.019, 17.18], [-12.848, 2.019, 17.177], [-6.134, 2.039, 17.246], [-2.778, 2.04, 17.243], [-9.48, 5.19, 17.225], [-12.831, 5.19, 17.222], [-6.135, 5.226, 17.264], [-2.776, 5.227, 17.26], [-4.455, 0.445, 18.569], [-1.099, 0.436, 18.523], [-11.155, 0.428, 18.499], [-7.811, 0.436, 18.53], [-4.456, 3.627, 18.572], [-1.101, 3.622, 18.523], [-11.155, 3.608, 18.496], [-7.809, 3.621, 18.529], [-6.133, 5.219, 19.843], [-2.781, 5.22, 19.836], [-12.831, 5.213, 19.796], [-9.478, 5.212, 19.803], [-6.142, 2.028, 19.84], [-2.771, 2.029, 19.832], [-12.827, 2.026, 19.796], [-9.482, 2.025, 19.804], [-4.455, 0.436, 21.108], [-1.098, 0.432, 21.085], [-11.155, 0.431, 21.07], [-7.811, 0.431, 21.095], [-4.457, 3.62, 21.11], [-1.1, 3.622, 21.084], [-11.153, 3.62, 21.068], [-7.811, 3.621, 21.097], [-6.132, 5.213, 22.452], [-2.785, 5.215, 22.437], [-12.831, 5.214, 22.414], [-9.475, 5.214, 22.426], [-6.133, 2.025, 22.452], [-2.782, 2.026, 22.437], [-12.829, 2.03, 22.411], [-9.477, 2.025, 22.424], [-7.805, 3.617, 23.718], [-4.46, 3.618, 23.724], [-1.111, 3.622, 23.691], [-11.144, 3.621, 23.682], [-7.809, 0.428, 23.718], [-4.455, 0.429, 23.726], [-1.101, 0.437, 23.686], [-11.154, 0.436, 23.678], [-6.132, 5.199, 25.024], [-2.782, 5.214, 24.998], [-12.831, 5.219, 24.95], [-9.477, 5.213, 24.992], [-6.132, 2.02, 25.022], [-2.783, 2.029, 24.998], [-12.83, 2.037, 24.953], [-9.476, 2.028, 24.992]]}}, {"contact_face": "(112)", "contact_strains_percent": [4.7, -0.4], "area_angstrom2": 85.5, "formula": "Cd18Si50Te36W24Zn17", "electron_barrier_eV": 0.74, "hole_barrier_eV": 0.74, "interface_energy_J_per_m2": 2.01, "k_mesh": [4, 2, 1], "largest_force_eV_per_angstrom": 0.074, "relaxation_settled": true, "thickest_mixed_layer_angstrom": 0.0, "contact_atoms": 74, "contact_atoms_over_3.6_angstrom_from_the_semiconductors": 49, "structure_from_the_learned_potential": {"lattice_angstrom": [[0.0, 6.376, 0.0], [-13.403, 0.0, 0.0], [-4.655, 1.6, 39.296]], "species": ["Si", "Si", "Si", "Si", "W", "W", "W", "W", "Si", "Si", "Si", "Si", "Si", "Si", "Si", "Si", "W", "W", "W", "W", "Si", "Si", "Si", "Zn", "Te", "Te", "Te", "Zn", "Te", "Te", "Cd", "Te", "Cd", "Cd", "Zn", "Te", "Zn", "Te", "Zn", "Te", "Te", "Cd", "Te", "Cd", "Te", "Cd", "Zn", "Te", "Zn", "Te", "Zn", "Te", "Te", "Cd", "Te", "Cd", "Te", "Cd", "Zn", "Te", "Zn", "Te", "Zn", "Te", "Te", "Cd", "Te", "Cd", "Te", "Cd", "Zn", "Te", "Zn", "Te", "Zn", "Te", "Te", "Cd", "Te", "Cd", "Te", "Cd", "Zn", "Zn", "Te", "Te", "Zn", "Te", "Te", "Te", "Cd", "Cd", "Te", "Cd", "Si", "Si", "Si", "Si", "Si", "Si", "Si", "W", "W", "W", "W", "Si", "Si", "Si", "Si", "Si", "Si", "Si", "Si", "W", "W", "W", "W", "Si", "Si", "Si", "Si", "Si", "Si", "Si", "Si", "W", "W", "W", "W", "Si", "Si", "Si", "Si", "Si", "Si", "Si", "Si", "W", "W", "W", "W", "Si", "Si", "Si", "Si"], "cartesian_positions_angstrom": [[-1.712, 3.745, -16.829], [-11.752, 0.548, -16.819], [-5.077, 0.538, -16.816], [-8.38, 3.739, -16.786], [-7.542, 1.326, -16.254], [-0.858, 1.336, -16.205], [-10.917, 4.538, -16.18], [-4.235, 4.544, -16.202], [-3.374, 2.165, -15.56], [-9.992, 2.124, -15.519], [-13.401, 5.343, -15.481], [-6.662, 5.371, -15.32], [-2.481, 6.133, -15.004], [-5.966, 2.911, -14.981], [-12.604, 2.965, -14.969], [-9.187, 6.117, -14.957], [-1.696, 3.73, -14.343], [-11.705, 0.605, -14.306], [-4.902, 0.621, -14.287], [-8.415, 3.702, -14.258], [-0.59, 1.547, -13.609], [-10.704, 4.786, -13.596], [-3.8, 4.874, -13.53], [-0.166, 5.361, -12.755], [-6.945, 1.738, -12.539], [-10.471, 2.339, -12.5], [-3.056, 1.92, -12.516], [-8.122, 5.604, -12.43], [-4.519, 5.111, -10.18], [-0.083, 4.856, -10.092], [-6.555, 3.2, -10.034], [-8.831, 4.967, -9.922], [-2.456, 3.294, -9.856], [-11.134, 3.364, -9.843], [-8.884, 0.074, -7.743], [-11.18, 1.441, -7.833], [-4.491, -0.079, -7.839], [-6.658, 1.491, -7.812], [-13.424, -0.023, -7.849], [-2.258, 1.423, -7.809], [-8.936, 4.912, -5.585], [-11.169, 3.188, -5.585], [-4.468, 4.912, -5.585], [-6.702, 3.188, -5.585], [-13.403, 4.912, -5.585], [-2.234, 3.188, -5.585], [-8.936, 0.0, -3.351], [-11.169, 1.464, -3.351], [-4.468, 0.0, -3.351], [-6.702, 1.464, -3.351], [-13.403, 0.0, -3.351], [-2.234, 1.464, -3.351], [-8.936, 4.912, -1.117], [-11.169, 3.188, -1.117], [-4.468, 4.912, -1.117], [-6.702, 3.188, -1.117], [-13.403, 4.912, -1.117], [-2.234, 3.188, -1.117], [-8.936, 0.0, 1.117], [-11.169, 1.464, 1.117], [-4.468, 0.0, 1.117], [-6.702, 1.464, 1.117], [-13.403, 0.0, 1.117], [-2.234, 1.464, 1.117], [-8.936, 4.912, 3.351], [-11.169, 3.188, 3.351], [-4.468, 4.912, 3.351], [-6.702, 3.188, 3.351], [-13.403, 4.912, 3.351], [-2.234, 3.188, 3.351], [-8.936, 0.0, 5.585], [-11.169, 1.464, 5.585], [-4.468, 0.0, 5.585], [-6.702, 1.464, 5.585], [-13.403, 0.0, 5.585], [-2.234, 1.464, 5.585], [-8.942, 4.94, 7.907], [-11.082, 3.1, 7.898], [-4.54, 4.869, 7.735], [-6.78, 3.126, 7.873], [-13.327, 4.832, 7.706], [-2.244, 3.247, 7.795], [-13.358, 0.013, 9.814], [-4.505, 0.058, 9.877], [-2.215, 1.354, 9.894], [-6.747, 1.455, 10.173], [-8.964, 6.356, 10.215], [-11.158, 1.472, 10.227], [-4.294, 4.456, 11.629], [-13.415, 4.669, 11.81], [-1.896, 2.648, 12.333], [-6.724, 3.226, 12.465], [-8.979, 5.015, 12.561], [-11.162, 3.174, 12.566], [-3.768, 4.566, 14.154], [-0.386, 1.168, 14.233], [-6.892, 1.208, 14.229], [0.041, 5.15, 14.483], [-3.209, 2.076, 14.673], [-10.056, 1.944, 14.678], [-6.351, 5.328, 14.754], [-8.822, 6.215, 15.315], [-5.56, 3.019, 15.385], [-12.359, 2.925, 15.396], [-2.261, 6.163, 15.423], [-4.725, 0.589, 15.949], [-8.052, 3.832, 15.94], [-11.476, 0.496, 15.916], [-1.377, 3.791, 15.942], [-10.611, 4.556, 16.464], [-7.287, 1.422, 16.652], [-0.556, 1.399, 16.676], [-3.884, 4.599, 16.704], [-9.746, 2.188, 17.246], [-13.097, 5.359, 17.312], [-3.047, 2.2, 17.287], [-6.386, 5.387, 17.317], [-2.186, 6.168, 17.932], [-12.231, 2.986, 17.904], [-8.919, 6.165, 17.875], [-5.549, 2.99, 17.921], [-11.423, 0.568, 18.556], [-8.088, 3.768, 18.549], [-4.721, 0.585, 18.579], [-1.368, 3.761, 18.573], [-7.233, 1.382, 19.211], [-3.875, 4.566, 19.239], [-0.522, 1.375, 19.235], [-10.562, 4.56, 19.182], [-13.053, 5.36, 19.868], [-9.72, 2.176, 19.852], [-6.366, 5.374, 19.883], [-3.004, 2.18, 19.882], [-8.909, 6.144, 20.514], [-5.551, 2.951, 20.514], [-2.19, 6.14, 20.53], [-12.237, 2.949, 20.52], [-4.686, 0.574, 21.166], [-1.339, 3.759, 21.173], [-11.386, 0.559, 21.163], [-8.041, 3.764, 21.148], [-10.534, 4.553, 21.778], [-7.203, 1.365, 21.785], [-3.826, 4.557, 21.804], [-0.467, 1.356, 21.801]]}, "structure_relaxed_in_r2scan": {"lattice_angstrom": [[0.0, 6.376, 0.0], [-13.403, 0.0, 0.0], [-4.659, 1.583, 39.361]], "species": ["Si", "Si", "Si", "Si", "W", "W", "W", "W", "Si", "Si", "Si", "Si", "Si", "Si", "Si", "Si", "W", "W", "W", "W", "Si", "Si", "Si", "Zn", "Te", "Te", "Te", "Zn", "Te", "Te", "Cd", "Te", "Cd", "Cd", "Zn", "Te", "Zn", "Te", "Zn", "Te", "Te", "Cd", "Te", "Cd", "Te", "Cd", "Zn", "Te", "Zn", "Te", "Zn", "Te", "Te", "Cd", "Te", "Cd", "Te", "Cd", "Zn", "Te", "Zn", "Te", "Zn", "Te", "Te", "Cd", "Te", "Cd", "Te", "Cd", "Zn", "Te", "Zn", "Te", "Zn", "Te", "Te", "Cd", "Te", "Cd", "Te", "Cd", "Zn", "Zn", "Te", "Te", "Zn", "Te", "Te", "Te", "Cd", "Cd", "Te", "Cd", "Si", "Si", "Si", "Si", "Si", "Si", "Si", "W", "W", "W", "W", "Si", "Si", "Si", "Si", "Si", "Si", "Si", "Si", "W", "W", "W", "W", "Si", "Si", "Si", "Si", "Si", "Si", "Si", "Si", "W", "W", "W", "W", "Si", "Si", "Si", "Si", "Si", "Si", "Si", "Si", "W", "W", "W", "W", "Si", "Si", "Si", "Si"], "cartesian_positions_angstrom": [[-1.748, 3.744, -16.873], [-11.785, 0.539, -16.854], [-5.113, 0.55, -16.846], [-8.415, 3.731, -16.822], [-7.574, 1.33, -16.277], [-0.882, 1.331, -16.233], [-10.944, 4.513, -16.193], [-4.257, 4.542, -16.242], [-3.412, 2.191, -15.561], [-10.03, 2.095, -15.536], [-13.432, 5.337, -15.511], [-6.687, 5.359, -15.272], [-2.501, 6.119, -15.049], [-5.96, 2.896, -15.018], [-12.637, 2.953, -14.944], [-9.223, 6.09, -14.973], [-1.716, 3.734, -14.393], [-11.769, 0.549, -14.355], [-4.952, 0.605, -14.32], [-8.463, 3.689, -14.313], [-0.658, 1.494, -13.675], [-10.76, 4.741, -13.644], [-3.833, 4.897, -13.589], [-0.14, 5.287, -12.794], [-6.964, 1.721, -12.557], [-10.519, 2.325, -12.552], [-2.97, 1.844, -12.51], [-8.072, 5.565, -12.493], [-4.523, 5.083, -10.15], [-0.073, 4.908, -10.097], [-6.584, 3.189, -10.045], [-8.831, 4.982, -9.96], [-2.405, 3.329, -9.868], [-11.136, 3.403, -9.866], [-8.877, 0.064, -7.765], [-11.166, 1.46, -7.85], [-4.487, -0.083, -7.839], [-6.656, 1.487, -7.811], [-13.415, 0.004, -7.839], [-2.256, 1.436, -7.821], [-8.936, 4.912, -5.585], [-11.169, 3.188, -5.585], [-4.468, 4.912, -5.585], [-6.702, 3.188, -5.585], [-13.403, 4.912, -5.585], [-2.234, 3.188, -5.585], [-8.936, 0.0, -3.351], [-11.169, 1.464, -3.351], [-4.468, 0.0, -3.351], [-6.702, 1.464, -3.351], [-13.403, 0.0, -3.351], [-2.234, 1.464, -3.351], [-8.936, 4.912, -1.117], [-11.169, 3.188, -1.117], [-4.468, 4.912, -1.117], [-6.702, 3.188, -1.117], [-13.403, 4.912, -1.117], [-2.234, 3.188, -1.117], [-8.936, 0.0, 1.117], [-11.169, 1.464, 1.117], [-4.468, 0.0, 1.117], [-6.702, 1.464, 1.117], [-13.403, 0.0, 1.117], [-2.234, 1.464, 1.117], [-8.936, 4.912, 3.351], [-11.169, 3.188, 3.351], [-4.468, 4.912, 3.351], [-6.702, 3.188, 3.351], [-13.403, 4.912, 3.351], [-2.234, 3.188, 3.351], [-8.936, 0.0, 5.585], [-11.169, 1.464, 5.585], [-4.468, 0.0, 5.585], [-6.702, 1.464, 5.585], [-13.403, 0.0, 5.585], [-2.234, 1.464, 5.585], [-8.927, 4.925, 7.877], [-11.081, 3.109, 7.89], [-4.498, 4.887, 7.758], [-6.742, 3.147, 7.86], [-13.327, 4.843, 7.712], [-2.225, 3.228, 7.815], [-13.304, 0.026, 9.82], [-4.464, 0.09, 9.905], [-2.163, 1.384, 9.966], [-6.734, 1.438, 10.128], [-8.95, 6.318, 10.178], [-11.111, 1.486, 10.209], [-4.317, 4.48, 11.657], [-13.333, 4.737, 11.86], [-1.901, 2.786, 12.389], [-6.719, 3.135, 12.45], [-8.928, 4.993, 12.528], [-11.13, 3.136, 12.617], [-3.803, 4.558, 14.18], [-0.423, 1.13, 14.325], [-6.869, 1.158, 14.284], [0.144, 5.149, 14.55], [-3.188, 2.103, 14.704], [-10.103, 1.92, 14.756], [-6.434, 5.28, 14.784], [-8.85, 6.186, 15.339], [-5.579, 3.006, 15.407], [-12.397, 2.914, 15.409], [-2.284, 6.157, 15.454], [-4.749, 0.556, 15.887], [-8.097, 3.802, 15.976], [-11.623, 0.349, 15.708], [-1.407, 3.786, 15.967], [-10.659, 4.516, 16.539], [-7.327, 1.385, 16.674], [-0.588, 1.377, 16.722], [-3.936, 4.568, 16.73], [-9.766, 2.168, 17.271], [-13.147, 5.334, 17.356], [-3.103, 2.178, 17.287], [-6.439, 5.353, 17.32], [-2.237, 6.142, 17.956], [-12.285, 2.947, 17.93], [-8.97, 6.148, 17.911], [-5.592, 2.96, 17.948], [-11.457, 0.552, 18.574], [-8.133, 3.742, 18.571], [-4.763, 0.555, 18.584], [-1.408, 3.731, 18.599], [-7.264, 1.356, 19.235], [-3.915, 4.542, 19.271], [-0.574, 1.354, 19.27], [-10.603, 4.541, 19.212], [-13.104, 5.341, 19.89], [-9.761, 2.158, 19.891], [-6.411, 5.354, 19.896], [-3.046, 2.158, 19.906], [-8.95, 6.126, 20.549], [-5.594, 2.931, 20.544], [-2.234, 6.112, 20.568], [-12.282, 2.934, 20.569], [-4.722, 0.544, 21.174], [-1.383, 3.73, 21.192], [-11.424, 0.538, 21.179], [-8.072, 3.74, 21.161], [-10.579, 4.548, 21.83], [-7.246, 1.36, 21.822], [-3.868, 4.536, 21.854], [-0.511, 1.333, 21.846]]}}, {"contact_face": "(101)", "contact_strains_percent": [5.9, -0.7], "area_angstrom2": 57.0, "formula": "Cd14Si40Te28W20Zn13", "electron_barrier_eV": 0.67, "hole_barrier_eV": 0.81, "interface_energy_J_per_m2": 1.73, "rough_electron_barriers_at_the_semiconductors_upper_and_lower_faces_from_the_field_in_its_middle_eV": [1.26, 0.08], "k_mesh": [4, 4, 1], "largest_force_eV_per_angstrom": 0.094, "relaxation_settled": true, "thickest_mixed_layer_angstrom": 0.0, "contact_atoms": 60, "contact_atoms_over_3.6_angstrom_from_the_semiconductors": 44, "structure_from_the_learned_potential": {"lattice_angstrom": [[0.0, 6.376, 0.0], [-8.936, 0.0, 0.0], [4.143, -1.834, 45.841]], "species": ["Si", "Si", "Si", "Si", "Si", "Si", "Si", "Si", "W", "W", "W", "W", "Si", "Si", "Si", "Si", "Cd", "Cd", "Te", "Te", "Te", "Zn", "Te", "Zn", "Te", "Te", "Cd", "Cd", "Zn", "Te", "Zn", "Te", "Te", "Cd", "Te", "Cd", "Zn", "Te", "Zn", "Te", "Te", "Cd", "Te", "Cd", "Zn", "Te", "Zn", "Te", "Te", "Cd", "Te", "Cd", "Zn", "Te", "Zn", "Te", "Te", "Cd", "Te", "Cd", "Te", "Zn", "Zn", "Te", "Cd", "Te", "Te", "Cd", "Zn", "Te", "Te", "Si", "Si", "Si", "Si", "W", "W", "W", "W", "Si", "Si", "Si", "Si", "Si", "Si", "Si", "Si", "W", "W", "W", "W", "Si", "Si", "Si", "Si", "Si", "Si", "Si", "Si", "W", "W", "W", "W", "Si", "Si", "Si", "Si", "Si", "Si", "Si", "Si", "W", "W", "W", "W"], "cartesian_positions_angstrom": [[-6.586, 1.076, -19.264], [-2.108, 5.857, -19.258], [-6.578, 4.284, -19.257], [-2.119, 2.697, -19.253], [-8.537, 2.666, -18.276], [-4.074, 1.096, -18.269], [-8.546, 5.891, -18.265], [-4.077, 4.263, -18.261], [-1.506, 1.103, -17.411], [-5.978, 2.658, -17.408], [-1.479, 4.282, -17.337], [-5.963, 5.871, -17.341], [-7.72, 4.282, -16.494], [-3.226, 5.865, -16.486], [-3.328, 2.655, -16.433], [-7.792, 1.108, -16.429], [-1.036, 1.639, -14.735], [-5.556, 2.502, -14.674], [-4.901, 5.516, -14.613], [-0.352, 4.475, -14.49], [-6.8, 1.585, -12.282], [-0.023, 6.291, -12.277], [-2.25, 1.405, -12.224], [-4.582, 0.169, -12.111], [-4.466, 4.891, -10.059], [-8.901, 4.925, -10.026], [-2.181, 3.226, -10.042], [-6.699, 3.2, -9.962], [-4.46, -0.02, -7.801], [-6.697, 1.44, -7.806], [-8.952, 0.024, -7.775], [-2.246, 1.476, -7.84], [-4.468, 4.912, -5.585], [-6.702, 3.188, -5.585], [-8.936, 4.912, -5.585], [-2.234, 3.188, -5.585], [-4.468, 0.0, -3.351], [-6.702, 1.464, -3.351], [-8.936, 0.0, -3.351], [-2.234, 1.464, -3.351], [-4.468, 4.912, -1.117], [-6.702, 3.188, -1.117], [-8.936, 4.912, -1.117], [-2.234, 3.188, -1.117], [-4.468, 0.0, 1.117], [-6.702, 1.464, 1.117], [-8.936, 0.0, 1.117], [-2.234, 1.464, 1.117], [-4.468, 4.912, 3.351], [-6.702, 3.188, 3.351], [-8.936, 4.912, 3.351], [-2.234, 3.188, 3.351], [-4.468, 0.0, 5.585], [-6.702, 1.464, 5.585], [-8.936, 0.0, 5.585], [-2.234, 1.464, 5.585], [-4.517, 4.92, 7.808], [-6.701, 3.096, 7.903], [-8.881, 4.923, 7.814], [-2.226, 3.282, 7.751], [-2.233, 1.345, 9.832], [-4.637, 0.092, 10.003], [-8.78, 0.08, 10.031], [-6.706, 1.662, 10.286], [-2.165, 3.439, 11.552], [-4.295, 5.091, 12.29], [-0.074, 5.088, 12.347], [-6.507, 4.182, 13.896], [-2.128, 5.795, 14.03], [-6.598, 1.04, 14.171], [-2.135, 2.131, 14.214], [-3.811, 5.594, 15.918], [-8.295, 4.061, 15.934], [-3.92, 2.455, 15.938], [-8.349, 0.838, 15.941], [-5.638, 0.85, 16.837], [-1.186, 5.612, 16.839], [-1.165, 2.44, 16.838], [-5.648, 4.059, 16.845], [-7.532, 2.446, 17.73], [-3.073, 0.843, 17.73], [-3.058, 4.031, 17.731], [-7.53, 5.635, 17.736], [-0.567, 0.836, 18.72], [-5.037, 2.458, 18.723], [-5.022, 5.62, 18.73], [-0.554, 4.05, 18.729], [-2.447, 2.443, 19.72], [-6.923, 4.037, 19.738], [-2.452, 5.631, 19.737], [-6.913, 0.849, 19.723], [-8.803, 2.44, 20.686], [-4.336, 4.034, 20.691], [-8.804, 5.632, 20.693], [-4.335, 0.849, 20.685], [-6.315, 2.443, 21.672], [-1.845, 4.036, 21.672], [-6.312, 5.632, 21.673], [-1.846, 0.849, 21.672], [-3.732, 2.442, 22.656], [-8.202, 4.037, 22.66], [-3.732, 5.631, 22.654], [-8.198, 0.849, 22.653], [-1.149, 2.442, 23.638], [-5.618, 4.033, 23.637], [-1.15, 5.628, 23.639], [-5.618, 0.848, 23.638], [-7.598, 2.443, 24.62], [-3.131, 4.035, 24.619], [-7.592, 5.63, 24.621], [-3.126, 0.849, 24.618], [-5.017, 2.443, 25.593], [-0.55, 4.034, 25.594], [-5.005, 5.627, 25.57], [-0.536, 0.851, 25.574]]}, "structure_relaxed_in_r2scan": {"lattice_angstrom": [[0.0, 6.376, 0.0], [-8.936, 0.0, 0.0], [4.227, -1.828, 45.85]], "species": ["Si", "Si", "Si", "Si", "Si", "Si", "Si", "Si", "W", "W", "W", "W", "Si", "Si", "Si", "Si", "Cd", "Cd", "Te", "Te", "Te", "Zn", "Te", "Zn", "Te", "Te", "Cd", "Cd", "Zn", "Te", "Zn", "Te", "Te", "Cd", "Te", "Cd", "Zn", "Te", "Zn", "Te", "Te", "Cd", "Te", "Cd", "Zn", "Te", "Zn", "Te", "Te", "Cd", "Te", "Cd", "Zn", "Te", "Zn", "Te", "Te", "Cd", "Te", "Cd", "Te", "Zn", "Zn", "Te", "Cd", "Te", "Te", "Cd", "Zn", "Te", "Te", "Si", "Si", "Si", "Si", "W", "W", "W", "W", "Si", "Si", "Si", "Si", "Si", "Si", "Si", "Si", "W", "W", "W", "W", "Si", "Si", "Si", "Si", "Si", "Si", "Si", "Si", "W", "W", "W", "W", "Si", "Si", "Si", "Si", "Si", "Si", "Si", "Si", "W", "W", "W", "W"], "cartesian_positions_angstrom": [[-6.633, 1.077, -19.268], [-2.156, 5.85, -19.266], [-6.628, 4.278, -19.262], [-2.166, 2.682, -19.26], [-8.546, 2.666, -18.271], [-4.082, 1.08, -18.27], [-8.564, 5.878, -18.261], [-4.1, 4.263, -18.256], [-1.506, 1.102, -17.433], [-5.98, 2.65, -17.427], [-1.478, 4.275, -17.346], [-5.962, 5.868, -17.356], [-7.717, 4.282, -16.5], [-3.233, 5.862, -16.49], [-3.323, 2.63, -16.45], [-7.792, 1.11, -16.446], [-0.982, 1.711, -14.763], [-5.47, 2.485, -14.676], [-4.874, 5.523, -14.614], [-0.318, 4.506, -14.482], [-6.785, 1.573, -12.303], [-0.019, 6.302, -12.261], [-2.234, 1.424, -12.245], [-4.552, 0.168, -12.114], [-4.456, 4.885, -10.055], [-8.894, 4.923, -10.013], [-2.174, 3.222, -10.056], [-6.698, 3.192, -9.994], [-4.455, -0.021, -7.808], [-6.689, 1.445, -7.811], [-8.946, 0.03, -7.776], [-2.242, 1.478, -7.839], [-4.468, 4.912, -5.585], [-6.702, 3.188, -5.585], [-8.936, 4.912, -5.585], [-2.234, 3.188, -5.585], [-4.468, 0.0, -3.351], [-6.702, 1.464, -3.351], [-8.936, 0.0, -3.351], [-2.234, 1.464, -3.351], [-4.468, 4.912, -1.117], [-6.702, 3.188, -1.117], [-8.936, 4.912, -1.117], [-2.234, 3.188, -1.117], [-4.468, 0.0, 1.117], [-6.702, 1.464, 1.117], [-8.936, 0.0, 1.117], [-2.234, 1.464, 1.117], [-4.468, 4.912, 3.351], [-6.702, 3.188, 3.351], [-8.936, 4.912, 3.351], [-2.234, 3.188, 3.351], [-4.468, 0.0, 5.585], [-6.702, 1.464, 5.585], [-8.936, 0.0, 5.585], [-2.234, 1.464, 5.585], [-4.528, 4.915, 7.815], [-6.709, 3.097, 7.897], [-8.887, 4.92, 7.815], [-2.235, 3.277, 7.764], [-2.252, 1.329, 9.838], [-4.669, 0.104, 10.009], [-8.782, 0.096, 10.022], [-6.725, 1.682, 10.288], [-2.228, 3.447, 11.523], [-4.342, 5.096, 12.321], [-0.123, 5.07, 12.333], [-6.605, 4.163, 13.866], [-2.156, 5.813, 14.026], [-6.67, 1.043, 14.139], [-2.197, 2.171, 14.188], [-3.819, 5.592, 15.954], [-8.298, 4.066, 15.989], [-3.953, 2.456, 15.926], [-8.39, 0.828, 15.916], [-5.669, 0.846, 16.829], [-1.236, 5.607, 16.85], [-1.193, 2.437, 16.842], [-5.7, 4.058, 16.855], [-7.549, 2.414, 17.729], [-3.082, 0.865, 17.726], [-3.08, 4.007, 17.731], [-7.546, 5.66, 17.74], [-0.544, 0.84, 18.724], [-5.014, 2.443, 18.721], [-5.002, 5.622, 18.729], [-0.536, 4.042, 18.731], [-2.426, 2.441, 19.728], [-6.898, 4.03, 19.739], [-2.429, 5.63, 19.736], [-6.892, 0.844, 19.729], [-8.792, 2.437, 20.691], [-4.327, 4.032, 20.692], [-8.795, 5.63, 20.696], [-4.325, 0.848, 20.691], [-6.277, 2.442, 21.672], [-1.807, 4.035, 21.671], [-6.274, 5.627, 21.671], [-1.809, 0.843, 21.671], [-3.707, 2.441, 22.658], [-8.178, 4.033, 22.659], [-3.707, 5.628, 22.654], [-8.171, 0.846, 22.654], [-1.138, 2.441, 23.642], [-5.606, 4.032, 23.642], [-1.137, 5.628, 23.646], [-5.606, 0.846, 23.645], [-7.559, 2.441, 24.618], [-3.092, 4.033, 24.618], [-7.555, 5.628, 24.625], [-3.088, 0.847, 24.623], [-4.987, 2.441, 25.594], [-0.52, 4.031, 25.594], [-4.972, 5.621, 25.57], [-0.502, 0.854, 25.573]]}}], "notes_on_the_results": {"notes": ["at electron barriers under 0.16 eV the Fermi level is inside r²SCAN's own conduction band, whose electrons may hold the barrier up", "the search could add or remove atoms at the chemical potentials given, as if from a reservoir, and the interface energy includes what that gained; had the two crystals been their only source, with pure elements left over or the alloy's proportions shifted, the same cells would give 2.08 J/m², or less if those elements reacted in turn"]}, "run_times": ["structure search with the learned potential PET-MAD, 3 runs (115 to 174 atoms): 708 to 822 s each on 16 vCPUs (AMD EPYC).", "r²SCAN relaxation in our DFT code, 3 runs (115 to 174 atoms): 151 to 616 s each on 16 vCPUs (AMD EPYC, Intel Xeon).", "r²SCAN single point in our DFT code (174 atoms): 1,899 s on 16 vCPUs (AMD EPYC).", "r²SCAN single point in our DFT code, 2 runs (115 to 145 atoms): 152 to 183 s each on 16 vCPUs (AMD EPYC)."]}